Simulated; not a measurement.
{"formula": "CaFePuO6", "space_group": "P-31c", "property": "electric field gradients and quadrupole couplings", "method": {"name": "r²SCAN+U (U = 2.5 eV on Fe and 1 eV on Pu)", "program": "dft", "known_error": "In our tests on 74 crystals, none a known magnet or with a U, 83 quadrupole couplings lay typically 10% from the measured ones, but small ones can be far off, and in four salts with nearly degenerate d orbitals Fe's Mössbauer splittings were mostly 1.6 to 3 times too large."}, "notes": ["The gradients are for atoms at rest. Vzz is the tensor's principal value of largest size. A coupling is the size of eQVzz/h, for the isotope's tabulated quadrupole moment Q (Stone, IAEA, INDC(NDS)-0833, 2021).", "Spin–orbit coupling is left out, which can move the gradients at and beside Pu. In our tests it moved some heavy elements' by next to nothing, and Bi's in Bi₂Se₃ by over half.", "The gradients are those of the magnetic state, whose order, uneven filling of the orbitals or slight distortion can give a site a gradient or an asymmetry that the structure's symmetry forbids. Where it makes a site's atoms differ, the largest is given. An NQR line leaves out the hyperfine field of that order, which would split it.", "The remaining notes are on the crystal's structure and ground state.", "In our tests on oxides, the gap in r²SCAN with a U missed measured ones by 0.5 eV on average, and was about as often too wide as too narrow.", "With spin–orbit coupling a gap in r²SCAN+U is usually too narrow, so it needn't be nearer the real one than the gap without.", "r²SCAN+U can choose the wrong magnetic order, or give one to a crystal that really has none."], "caution": "Some of these results are doubtful; see the notes after them.", "values": {"sites": {"Ca": {"Vzz_1e21_V_per_m2": -0.72, "asymmetry": 0.0, "isotope": "43Ca", "quadrupole_coupling_size_MHz": 0.714, "highest_NQR_line_MHz": 0.153}, "Fe": {"Vzz_1e21_V_per_m2": 2.16, "asymmetry": 0.0}, "Pu": {"Vzz_1e21_V_per_m2": null}, "O": {"Vzz_1e21_V_per_m2": 4.54, "asymmetry": 0.9, "Vzz_axis": "at 16° to its shortest bond (to Pu)", "isotope": "17O", "quadrupole_coupling_size_MHz": 2.81, "highest_NQR_line_MHz": 0.755}}}, "structure": {"cell": {"a": 5.303, "c": 9.963}, "sites": [["Ca", "2b", 0, 0, 0], ["Fe", "2c", "1/3", "2/3", 0.25], ["Pu", "2d", "2/3", "1/3", 0.25], ["O", "12i", 0.0038, 0.3632, 0.6417]], "relaxed_in": "r²SCAN+U (U = 2.5 eV on Fe and 1 eV on Pu)", "starting_structure": "a calculated one from the Alexandria database"}, "ground_state": {"method": "r²SCAN+U", "program": "dft", "energy_above_hull_meV_per_atom": 104, "magnetic_order": "ferromagnetic", "kind_of_order_is_decided_in_this_method": false}, "notes_on_the_results": {"notes": ["In 10²¹ V/m², Vzz comes out as +16.4 (asymmetry 0.00) at Pu. That isn't given as a value, since the f shell may be partly filled, and this calculation can't be relied on for which of its orbitals are filled.", "By Löwdin's projections, O's p orbital along the axis of Vzz holds 1.51 electrons, and the two across it 1.64 each on average. These counts move charge from anions to cations, so they compare only between sites with like neighbours, and to about 0.03 electron. In our tests an imbalance of under 0.2 electron followed the gradient poorly.", "Where the asymmetry is near 1, Vzz's sign and axis say little.", "The remaining notes are on the crystal's structure and ground state.", "The ground state's moments on plutonium are the spins alone, without the orbital moments that spin–orbit coupling brings. The real moments on plutonium, and their order, may be quite different, or they may vanish.", "The magnetic order is undecided, since the lowest states are too close to rank with confidence.", "The electrons with a U may settle in several states, and this is the lowest that a search found in this cell."]}, "run_times": {"this_property": ["r²SCAN+U single point with electric field gradients (18 atoms, 196 k-points, spin-polarised): 15 s on 16 vCPUs (AMD EPYC).", "r²SCAN+U single point (18 atoms, 196 k-points, spin-polarised): 24 s on 16 vCPUs (Intel Xeon).", "Together these used 10 vCPU-minutes."]}}